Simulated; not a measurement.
{"formula": "LaY2Cu2", "space_group": "P4/mbm", "property": "electric field gradients and quadrupole couplings", "method": {"name": "r²SCAN", "program": "dft", "known_error": "In our tests on 74 crystals, 83 quadrupole couplings of various elements lay typically 10% from the measured ones, and within 25% four times in five, though small ones can be far off."}, "notes": ["The gradients are for atoms at rest. Vzz is the tensor's principal value of largest size. A coupling is the size of eQVzz/h, for the isotope's tabulated quadrupole moment Q (Stone, IAEA, INDC(NDS)-0833, 2021)."], "caution": "Some of these results are doubtful; see the notes after them.", "structure": {"cell": {"a": 7.888, "c": 3.921}, "sites": [["La", "2a", 0, 0, 0], ["Y", "4h", 0.1614, 0.6614, 0.5], ["Cu", "4g", 0.3831, 0.8831, 0]], "relaxed_in": "r²SCAN", "starting_structure": "a calculated one from the Alexandria database"}, "values": {"sites": {"La": {"Vzz_1e21_V_per_m2": 7.57, "asymmetry": 0.0, "isotope": "139La", "quadrupole_coupling_size_MHz": 37.7, "highest_NQR_line_MHz": 8.08}, "Y": {"Vzz_1e21_V_per_m2": 7.44, "asymmetry": 0.42}, "Cu": {"Vzz_1e21_V_per_m2": -4.61, "asymmetry": 0.25, "Vzz_axis": "at right angles to c (towards a neighbouring Cu)", "isotope": "63Cu", "quadrupole_coupling_size_MHz": 24.5, "highest_NQR_line_MHz": 12.4}}}, "ground_state": {"method": "r²SCAN", "program": "dft", "energy_above_hull_meV_per_atom": 97, "magnetic_order": "none"}, "notes_on_the_results": {"notes": ["By Löwdin's projections, Cu's d orbitals hold 9.69 electrons, and dxy + dx²−y² − (dxz + dyz)/2 − dz² is 0.00, with z along the axis of Vzz. These counts move charge from anions to cations, so they compare only between sites with like neighbours, and to about 0.03 electron. A positive imbalance makes Vzz more positive, but uneven p orbitals, which aren't counted, often outweigh it.", "At La and Y, a coarser mesh of k-points may change the gradient by up to a quarter, or by 0.04 × 10²¹ V/m² where it is small.", "The remaining notes are on the crystal's structure and ground state.", "Started from a learned potential's guess instead, DFT relaxes the crystal into another form, with space group P4/mbm and 24.50 Å³ per atom, which is 30 meV per atom lower, and which the energy above the hull doesn't count."]}, "run_times": {"this_property": ["r²SCAN single point with electric field gradients (10 atoms, 1,664 k-points): 18 s on 16 vCPUs (AMD EPYC).", "r²SCAN single point with electric field gradients (10 atoms, 704 k-points): 43 s on 4 vCPUs (Intel Xeon).", "r²SCAN single point (10 atoms, 350 k-points): 29 s on 4 vCPUs (AMD EPYC).", "Together these used 9.6 vCPU-minutes."]}}